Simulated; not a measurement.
{"formula": "K3ReH8", "space_group": "I-42m", "property": "Bader charges", "method": {"name": "r²SCAN, with Bader's analysis of the density", "program": "our DFT code", "known_error": "In our tests on over 100 crystals, our DFT code's and VASP's mean charges of an element differed by 0.01 e in the median, and by about 0.3 e at most, in perchlorates, where our DFT code's match a calculation with all the electrons."}, "notes": ["Sites are numbered by element in the order of the structure's list, and are given only where an element's atoms differ by 0.05 e or more.", "A Bader charge is not an oxidation state: in a salt it's usually smaller, and in an alloy it also counts how the atoms share the space.", "Our own script averages the atoms' charges, and gives any maximum of the density on a bond between two like atoms of a non-metal or metalloid to those atoms.", "The values leave out spin–orbit coupling.", "The remaining notes are on the crystal's structure and ground state.", "The gap in r²SCAN is typically 20 to 30% too narrow, by our tests."], "values": {"mean_charges_e": {"K": 0.81, "Re": 1.0, "H": -0.43}, "charges_of_unlike_sites_e": {"H1": -0.4, "H2": -0.46}, "mean_basin_volumes_Å3": {"K": 21.5, "Re": 16.3, "H": 9.5}}, "structure": {"cell": {"a": 6.265, "c": 7.991}, "sites": [["K", "2a", 0, 0, 0], ["K", "4d", 0, 0.5, 0.25], ["Re", "2b", 0, 0, 0.5], ["H", "8i", 0.1093, 0.1093, 0.3256], ["H", "8i", 0.19, 0.19, 0.5542]], "relaxed_in": "r²SCAN", "starting_structure": "a calculated one from the Alexandria database"}, "ground_state": {"method": "r²SCAN", "program": "our DFT code", "energy_above_hull_meV_per_atom": 0, "magnetic_order": "none"}, "run_times": {"this_property": ["Our DFT code, r²SCAN single point with Bader charges (12 atoms, 7×7×7 k-mesh): 14 s on 4 vCPUs (Intel Xeon)."]}}